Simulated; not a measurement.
{"formula": "BaIr3Si2", "space_group": "P6/mmm", "property": "Mössbauer parameters", "of": {"nucleus": "193Ir"}, "method": {"name": "r²SCAN", "program": "dft", "known_error": "These runs use's own PAW data, which differ from the ground state's."}, "notes": ["Spin–orbit coupling is left out, which can move the gradients at and beside Ir. In our tests it moved some heavy elements' by next to nothing, and Bi's in Bi₂Se₃ by over half."], "structure": {"cell": {"a": 5.816, "c": 3.577}, "sites": [["Ba", "1a", 0, 0, 0], ["Ir", "3g", 0.5, 0, 0.5], ["Si", "2c", "1/3", "2/3", 0]], "relaxed_in": "r²SCAN", "starting_structure": "a calculated one from the Alexandria database"}, "values": {"sites": {"Ir": {"isomer_shift_mm_per_s": -0.23, "quadrupole_splitting_mm_per_s": 0.96, "Vzz_1e21_V_per_m2": 6.02, "asymmetry": 0.44, "Vzz_axis": "along c"}}}, "ground_state": {"method": "r²SCAN", "program": "dft", "energy_above_hull_meV_per_atom": 73, "magnetic_order": "none"}, "notes_on_the_results": {"notes": ["The parameters are for atoms at rest. Velocities are for the γ ray of 73 keV. The splitting has the sign of eQVzz, for the ground level's tabulated quadrupole moment Q of +751 mb (Stone, IAEA, INDC(NDS)-0833, 2021).", "At Ir, a coarser mesh of k-points changes the quadrupole splitting by 0.08 mm/s.", "By Löwdin's projections in the DFT code, Ir's d orbitals hold 8.14 electrons, and dxy + dx²−y² − (dxz + dyz)/2 − dz² is 0.00, with z along the axis of Vzz. These counts move charge from anions to cations, so they compare only between sites with like neighbours, and to about 0.03 electron. A positive imbalance makes Vzz more positive, but uneven p orbitals, which aren't counted, often outweigh it.", "The isomer shift is against Ir metal, from the density at the nucleus by a straight line that is fitted to the measured shifts of 7 sites. So few sites make the known error itself unsure, and five of them are complex ions, which we calculated in salts of our own choice."]}, "run_times": {"this_property": ["r²SCAN single point with electric field gradients (6 atoms, 4,508 k-points): 35 s on 4 vCPUs (Intel Xeon).", "r²SCAN single point with electric field gradients on a coarser k-mesh as a check (6 atoms, 2,178 k-points): 14 s on 4 vCPUs (Intel Xeon).", "r²SCAN single point (6 atoms, 1,134 k-points): 12 s on 4 vCPUs (AMD EPYC).", "Together these used 4.1 vCPU-minutes."]}}